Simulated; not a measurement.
{"formula": "Gd2Mo3O12", "space_group": "Pba2", "property": "magnetic ordering temperature, exchange couplings and magnons", "method": {"name": "r²SCAN fit to collinear orders' energies, with a classical Monte Carlo", "program": "The DFT code and UppASD 6.0.2", "known_error": "Our tests had too few crystals with such spins to give its error."}, "notes": ["These values belong to the calculated collinear order, which may well not be the real one, and another order would have others.", "The couplings are from the energies of collinear orders, with the relaxed crystal held. 13 runs were made, in cells of up to 136 atoms. The k-meshes have 8 to 27 points.", "The Curie–Weiss temperature is much rougher than an ordering temperature, and can have the wrong sign where couplings compete.", "A coupling's neighbours are the number of such pairs that an atom of its first site has, on average.", "With the same couplings, quantum spins S would have mean-field and Curie–Weiss temperatures (S + 1)/S times as large as these classical ones.", "The model leaves out the spins' dipolar energy, which matters where they order at a few kelvin.", "An element's sites are numbered as they come in the structure.", "The remaining notes are on the crystal's structure and ground state.", "A real form can lie above another if it is made at high pressure or temperature. DFT can also misrank two forms, as r²SCAN puts rutile above anatase, and hcp Co above bcc.", "In a wide-gap oxide of Ti, V, Nb, Ta, Mo or W, the gap in r²SCAN is typically 0 to 15% below the measured edge of absorption, by our tests.", "r²SCAN can choose the wrong magnetic order, or give one to a crystal that really has none."], "caution": "The crystal's structure or ground state is in some doubt; see the notes after the results.", "values": {"neel_temperature_K": null, "mean_field_temperature_K": null, "curie_weiss_temperature_K": -0.56, "model_keeps_the_order": null, "magnon_bandwidth_meV": null, "mean_spins_with_what_they_induce_μB": {"Gd1": 7.0, "Gd2": 7.0}, "chief_couplings": [{"pair": "Gd1–Gd1", "distance_Å": 3.93, "neighbours": 1, "spins": "opposed", "J_meV": -0.1}, {"pair": "Gd1–Gd1", "distance_Å": 5.37, "neighbours": 2, "spins": "opposed", "J_meV": -0.01}, {"pair": "Gd2–Gd2", "distance_Å": 3.94, "neighbours": 1, "spins": "opposed", "J_meV": -0.09}, {"pair": "Gd2–Gd2", "distance_Å": 5.36, "neighbours": 2, "spins": "opposed", "J_meV": -0.01}, {"pair": "Gd1–Gd2", "distance_Å": 6.35, "neighbours": 1, "spins": "half opposed", "J_meV": -0.01}, {"pair": "Gd1–Gd2", "distance_Å": 6.73, "neighbours": 1, "spins": "half opposed", "J_meV": -0.01}]}, "structure": {"cell": {"a": 10.443, "b": 10.404, "c": 10.712}, "sites": [["Gd", "4c", 0.0049, 0.1889, 0], ["Gd", "4c", 0.1886, 0.4924, 0.4744], ["Mo", "4c", 0.0123, 0.2056, 0.3808], ["Mo", "4c", 0.2069, 0.5031, 0.0944], ["Mo", "4c", 0.2426, 0.7419, 0.7376], ["O", "4c", 0.0058, 0.6288, 0.4261], ["O", "4c", 0.0108, 0.1924, 0.2178], ["O", "4c", 0.117, 0.384, 0.0178], ["O", "4c", 0.125, 0.8165, 0.8308], ["O", "4c", 0.1282, 0.9934, 0.0464], ["O", "4c", 0.1121, 0.8859, 0.4461], ["O", "4c", 0.1442, 0.1696, 0.8371], ["O", "4c", 0.1544, 0.6587, 0.057], ["O", "4c", 0.1644, 0.1568, 0.4323], ["O", "4c", 0.1709, 0.623, 0.6439], ["O", "4c", 0.1822, 0.3548, 0.6393], ["O", "4c", 0.1959, 0.4775, 0.2559]], "relaxed_in": "r²SCAN", "starting_structure": "a measured one from the Crystallography Open Database"}, "ground_state": {"method": "r²SCAN", "program": "dft", "energy_above_hull_meV_per_atom": 9, "magnetic_order": "antiferromagnetic", "kind_of_order_is_decided_in_this_method": false}, "notes_on_the_results": {"notes": ["They are fitted to E = −Σ J e·e over pairs of unit vectors, so a positive J favours parallel spins. There are 8 couplings, out to 6.7 Å, which take in those of longer bonds. Of the couplings, 2 are too small to tell from none, and taken as none. The fit has no separate term for 3 bonds within that reach. The fit misses the energies by 0.00 meV per spin, where those energies span 0.13 meV per spin.", "All of one atom's couplings add up to: Gd1 +0.13, Gd2 +0.12 meV. In such a sum each counts as positive where it favours this order. In the model, parallel spins lie 0.13 meV per spin above this order, with the structure held.", "Cooled in UppASD, the model ends in a spiral or canted state, under 0.01 meV per spin below this order. That gain is 5.8% of the cooled state's energy. In that state the Gd1–Gd2 pairs at 6.35 Å that are parallel in this order have a mean cosine of −0.62, and the Gd1–Gd2 pairs at 6.73 Å that are parallel in this order have a mean cosine of −0.62. The gain is under twice what the fit misses its own energies by, so it doesn't show which state is really lower.", "In a classical Monte Carlo (UppASD) the cooled state orders at 0.14 K, against 0.52 K in mean field. Since that state isn't the collinear order that was calculated, neither of its temperatures is given as a value.", "The remaining notes are on the crystal's structure and ground state.", "The crystal lies 9 meV per atom above another structure of this formula, a measured one (COD 4002087) in space group C2/c.", "The magnetic order is undecided, since the lowest states are too close to rank with confidence."]}, "run_times": {"this_property": ["r²SCAN single point, 13 runs (spin-polarised): from 77 s to 2.4 min (both of those: 68 atoms, 3×3×3 k-mesh) on 16 vCPUs (AMD EPYC), summing to 23 min.", "UppASD, classical Heisenberg Monte Carlo temperature scan with the model's ground state (8 spins and 20 couplings per cell, supercells of some thousands of spins): 21 s on 16 vCPUs (Intel Xeon).", "Together these used 6.2 vCPU-hours."]}}